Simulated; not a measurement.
{"formula": "K2Gd2Sb2Se9", "space_group": "C2/m", "property": "magnetic ground state among collinear orders", "method": {"name": "r²SCAN+rVV10", "program": "dft", "known_error": "On compounds whose moments are Gd's in our tests, it told rightly whether a magnet has a net moment or is an antiferromagnet in 74 of 88, and gave a net moment to 14 of the 68 antiferromagnets. Its competing phases and elements may have used any of our builds. Put on one zero, their energies agreed within 0.13 meV per atom in nine of ten, but about one magnetic run in fifty ended in another state."}, "notes": ["The moments are spins alone, and a site's is that within a sphere whose radius is about 0.4 of its atom's shortest bond.", "A label such as Gd1 counts that element's sites, in the structure's order.", "The values with spin–orbit coupling rest on a further run, with no atom moved and the spins started along c. All the others leave it out.", "Without spin–orbit coupling, a narrow gap in r²SCAN+rVV10 of a compound of Sb, Te, Hg or Tl can be too wide as well as too narrow."], "caution": "Some of these results are doubtful; see the notes after them.", "values": {"magnetic_order": "ferrimagnetic", "kind_of_order_is_decided_in_this_method": true, "net_moment_μB_per_formula_unit": 0.0, "site_moments_μB": {"Gd1": 7.0, "Gd2": -7.0}, "with_spin_orbit": {"sizes_of_spin_moments_μB": {"Gd": 6.98}}, "without_it_on_the_same_k_points": {"sizes_of_spin_moments_μB": {"Gd": 7.0}}, "list_of_orders": [{"order": "spins opposed in all of the Gd2–Gd2 pairs at 4.17 Å, all of the Gd1–Gd2 pairs at 5.95 Å, all of the Gd2–Gd2 pairs at 7.54 Å and all of the Gd1–Gd1 pairs at 7.55 Å", "energy_meV_per_magnetic_atom": -1.8}, {"order": "spins opposed in all of the Gd2–Gd2 pairs at 4.17 Å, all of the Gd1–Gd2 pairs at 5.95 Å, none of the Gd2–Gd2 pairs at 7.54 Å and none of the Gd1–Gd1 pairs at 7.55 Å", "energy_meV_per_magnetic_atom": -1.7}, {"order": "spins opposed in all of the Gd2–Gd2 pairs at 4.17 Å, all of the Gd1–Gd2 pairs at 5.95 Å, all of the Gd2–Gd2 pairs at 7.54 Å and none of the Gd1–Gd1 pairs at 7.55 Å", "energy_meV_per_magnetic_atom": -1.7}, {"order": "the ground state's order (spins opposed in none of the Gd2–Gd2 pairs at 4.17 Å, all of the Gd1–Gd2 pairs at 5.95 Å, none of the Gd2–Gd2 pairs at 7.54 Å and none of the Gd1–Gd1 pairs at 7.55 Å)", "energy_meV_per_magnetic_atom": -1.3}, {"order": "parallel spins", "energy_meV_per_magnetic_atom": 0}]}, "structure": {"cell": {"a": 22.82, "b": 8.374, "c": 20.846, "beta": 123.08}, "sites": [["K", "8j", 0.113, 0.2503, 0.4425], ["K", "8j", 0.1711, 0.2477, 0.058], ["Gd", "8j", 0.0898, 0.2507, 0.7984], ["Gd", "8j", 0.2084, 0.2508, 0.2985], ["Sb", "4i", 0.0312, 0, 0.1081], ["Sb", "4i", 0.0757, 0, 0.6086], ["Sb", "4i", 0.4022, 0, 0.3648], ["Sb", "4i", 0.4611, 0, 0.8644], ["Se", "4g", 0, 0.2282, 0], ["Se", "4h", 0, 0.228, 0.5], ["Se", "4i", 0.0091, 0, 0.679], ["Se", "4i", 0.1082, 0, 0.9073], ["Se", "4i", 0.1675, 0, 0.178], ["Se", "4i", 0.1776, 0, 0.3739], ["Se", "4i", 0.1959, 0, 0.8756], ["Se", "4i", 0.1981, 0, 0.5906], ["Se", "4i", 0.2979, 0, 0.4123], ["Se", "4i", 0.3056, 0, 0.1234], ["Se", "4i", 0.3166, 0, 0.6213], ["Se", "4i", 0.3289, 0, 0.8188], ["Se", "4i", 0.3876, 0, 0.0851], ["Se", "4i", 0.4888, 0, 0.32], ["Se", "8j", 0.0528, 0.2574, 0.2214], ["Se", "8j", 0.1688, 0.2571, 0.7214]], "relaxed_in": "r²SCAN+rVV10", "starting_structure": "a measured one from the Crystallography Open Database"}, "ground_state": {"method": "r²SCAN+rVV10", "program": "dft", "energy_above_hull_meV_per_atom": 0}, "notes_on_the_results": {"notes": ["By their coarse meshes of k-points, the list's energies can be several meV off.", "Its opposed Gd moments are equal, as in an antiferromagnet, and it counts as ferrimagnetic only because no symmetry relates their sites. Spins are parallel out to 4.20 Å, and opposed in all of the Gd1–Gd2 pairs at 5.95 Å and in all at 7.28 Å. The pairs that Se bridges at over 140° are Gd–Se–Gd at 5.95 Å (160°), all opposed.", "No state is clearly lower than this one, of those found from 54 collinear starts. The list's distances and energies, per Gd, are from rougher runs with fewer k-points, on the structure relaxed from parallel spins. With the full k-points, and relaxed only where that promised a gain, this state lies 1.3 meV per Gd below parallel spins. Relaxing this order promised next to no gain, so its structure is the one to which the parallel start relaxed. The list leaves out further states, from −1.7 up."]}}